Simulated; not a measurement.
{"formula": "K2Dy(CO3)(PO4)", "space_group": "P2_1/m", "property": "band gap", "method": {"name": "HSE06, without phonons or spin–orbit coupling", "program": "our DFT code"}, "notes": ["Real 4f levels can lie within the gap, and absorb light below it.", "Coordinates of k are in the reciprocal axes of the conventional cell.", "The remaining notes are on the crystal's structure and ground state.", "Dy is calculated as trivalent, with its 4f electrons held in the core, so their moment and levels are left out. Its PAW file is pslibrary's, regenerated with an added f projector that was set by agreement with VASP."], "structure": {"cell": {"a": 5.631, "b": 7.076, "c": 10.003, "beta": 90.34}, "sites": [["K", "4f", 0.2586, 0.0194, 0.2159], ["Dy", "2e", 0.2031, 0.25, 0.6212], ["C", "2e", 0.2555, 0.25, 0.893], ["P", "2e", 0.7108, 0.25, 0.4336], ["O", "2e", 0.046, 0.25, 0.8373], ["O", "2e", 0.2895, 0.25, 0.0162], ["O", "2e", 0.432, 0.25, 0.8073], ["O", "2e", 0.4353, 0.25, 0.4389], ["O", "2e", 0.8109, 0.25, 0.5786], ["O", "4f", 0.2023, 0.5705, 0.638]], "relaxed_in": "r²SCAN", "starting_structure": "a calculated one from the Materials Project"}, "values": {"band_gap_eV": 6.23, "gap_type": "indirect", "valence_top_at": "zone-boundary point k = (0.5, 0, 0)", "conduction_bottom_at": "Γ", "least_direct_gap_eV": 6.29, "least_direct_gap_at": "Γ"}, "ground_state": {"method": "r²SCAN", "program": "our DFT code", "energy_above_hull_meV_per_atom": 56, "band_gap_eV": 5.09, "magnetic_order_without_4f_moments": "none"}, "notes_on_the_results": {"on_the_method": {"known_error": "In our tests on 19 crystals other than halides to which it gave over 6 eV, HSE06 missed the measured gap, mostly an edge of absorption, by 0.65 eV on average, and was usually too narrow."}}, "run_times": {"this_property": ["Our DFT code, HSE06 single point with band energies (24 atoms, 18 k-points, bands at 6 k-points): 2.0 min on 16 vCPUs (AMD EPYC)."]}}